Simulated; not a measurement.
{"formula": "Sn3AsTeS", "space_group": "P2_1/m", "property": "band gap", "method": {"name": "HSE06, without phonons or spin–orbit coupling, but for the values that name the coupling", "program": "dft", "known_error": "In our tests HSE06 closed several narrow gaps, of up to 0.3 eV, and an optical one of 0.75 eV. A zero can also be false where the real crystal has a lower symmetry."}, "notes": ["The calculation keeps the crystal's symmetry, so it could miss a gap that needs orbitals or charges to order, or atoms to pair."], "values": {"band_gap_eV": 0.0, "band_gap_with_spin_orbit_eV": 0.0}, "structure": {"cell": {"a": 8.615, "b": 4.125, "c": 10.344, "beta": 87.07}, "sites": [["Sn", "2e", 0.1, 0.25, 0.1212], ["Sn", "2e", 0.3203, 0.25, 0.4371], ["Sn", "2e", 0.642, 0.25, 0.1374], ["As", "2e", 0.1318, 0.25, 0.858], ["Te", "2e", 0.6282, 0.25, 0.828], ["S", "2e", 0.6208, 0.25, 0.4017]], "relaxed_in": "r²SCAN+rVV10", "starting_structure": "a calculated one from the Alexandria database"}, "ground_state": {"method": "r²SCAN+rVV10", "program": "dft", "energy_above_hull_meV_per_atom": 112, "band_gap_eV": 0.0, "band_gap_with_spin_orbit_eV": 0.0, "magnetic_order": "none"}, "notes_on_the_results": {"notes": ["When HSE06 is made self-consistent with spin–orbit coupling, there is still no gap."]}, "run_times": {"this_property": ["HSE06 single point with band energies (12 atoms, 48 k-points, bands at 7 k-points): 22 s on 16 vCPUs (AMD EPYC).", "r²SCAN+SOC single point with band energies (12 atoms, 72 k-points, with a search for the band edges over many further k-points): 25 s on 16 vCPUs (AMD EPYC).", "HSE06+SOC single point with band energies (12 atoms, 48 k-points, bands at 3 k-points): 7.0 min on 16 vCPUs (AMD EPYC).", "r²SCAN single point (12 atoms, 30 k-points): 10 s on 4 vCPUs (AMD EPYC).", "r²SCAN single point (12 atoms, 240 k-points): 11 s on 16 vCPUs (AMD EPYC).", "r²SCAN single point with band energies (12 atoms, 120 k-points, bands at 198 k-points): 17 s on 16 vCPUs (AMD EPYC).", "Together these used 2.2 vCPU-hours."]}}